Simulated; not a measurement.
{"formula": "Ga", "space_group": "Cmcm", "property": "plasma frequency and Fermi velocity", "method": {"name": "r²SCAN", "program": "The DFT code and BoltzTraP2 26.3.1", "known_error": "In our tests on 28 metals, its plasma frequencies missed the measured ones by 13% in the median and were mostly too high, most of all in the magnets Fe and FeSn, at 1.7 and 2.6 times the measured."}, "notes": ["BoltzTraP2 interpolated the bands from 847 irreducible k-points. The sums over the Fermi surface are at 300 K, without spin–orbit coupling. The plasma frequency is Drude's, unscreened. All electrons are taken to have one mean free path λ, which isn't calculated. Correlations that make electrons heavier are left out.", "The remaining notes are on the crystal's structure and ground state.", "A real form can lie above another if it is made at high pressure or temperature. DFT can also misrank two forms, as r²SCAN puts rutile above anatase, and hcp Co above bcc."], "caution": "The crystal's structure or ground state is in some doubt; see the notes after the results.", "values": {"plasma_frequency_eV": 10.65, "rms_fermi_velocity_1e5_m_per_s": 16.0, "resistivity_times_mean_free_path_1e-16_ohm_m2": 7.25, "lowest_plasma_frequency_eV": 9.63, "highest_plasma_frequency_eV": 12.12, "resistivity_times_mean_free_path_along_best_axis_1e-16_ohm_m2": 5.66, "resistivity_times_mean_free_path_along_worst_axis_1e-16_ohm_m2": 8.6}, "structure": {"cell": {"a": 2.74, "b": 7.944, "c": 3.332}, "sites": [["Ga", "4c", 0, 0.1338, 0.25]], "relaxed_in": "r²SCAN", "starting_structure": "a measured one from the Crystallography Open Database"}, "ground_state": {"method": "r²SCAN", "program": "dft", "energy_above_hull_meV_per_atom": 81, "magnetic_order": "none"}, "notes_on_the_results": {"notes": ["The plasma frequency is 12.12 eV along c, 10.05 along b and 9.63 along a, with a root mean square of 10.65.", "The resistivity times λ is 5.66 × 10⁻¹⁶ Ω m² along c, 8.28 along b and 8.60 along a, with a harmonic mean of 7.25.", "The remaining notes are on the crystal's structure and ground state.", "The crystal's relaxation began in space group C2/c with 2 atoms in the primitive cell, and ended within 0.03 Å of the higher symmetry of space group Cmcm.", "Another structure of this formula, a measured one (COD 9008085) in space group Cmce, lies 80 meV per atom below the crystal."]}, "run_times": {"this_property": ["r²SCAN single point with band energies, 3 runs (2 atoms, 1,200 k-points): from 6 s (bands at 320 k-points) to 9 s (bands at 847 k-points) on 4 vCPUs (AMD EPYC), summing to 22 s.", "BoltzTraP2, band interpolation and Boltzmann transport, 2 runs (2 atoms): 8 s (4 bands, 318 irreducible k-points) and 12 s (5 bands, 847 irreducible k-points) on 4 vCPUs (Intel Xeon).", "Together these used 2.8 vCPU-minutes."]}}